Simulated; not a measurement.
{"formula": "Mg2TaN3", "space_group": "C2/m", "property": "shifts of the vibrations at Γ with pressure", "method": {"name": "harmonic modes at Γ, from force constants by perturbation theory in r²SCAN, in cells with 2% less and more volume, with the shape and atoms relaxed", "program": "The DFT code, with our own scripts for the modes and their slopes", "known_error": "In our tests on 14 insulators without moments, half of 62 measured slopes, all under 10 cm⁻¹ per GPa, were met within 0.4, and nine in ten within 1.1."}, "notes": ["A Grüneisen parameter is −d ln ν/d ln V, and a slope is that times the frequency over the bulk modulus, both at zero pressure and 0 K.", "Under 50 cm⁻¹ neither a Grüneisen parameter nor a slope counts as a value, since a small error in the forces can change them much.", "In our tests, two codes' Grüneisen parameters differed by up to 0.15 for lines above 170 cm⁻¹, and mostly by up to 0.4 for those from 90 to 150, and none under 90 was compared. For a line near 90 cm⁻¹ that pressure softens fast, they were −5.9 and −4.4.", "Polar modes are taken at their transverse frequencies.", "The cell's angles change too, so the axes' changes needn't add up to the volume's.", "Wavevectors q are in the reciprocal axes of the conventional cell. After ≡ comes the shortest equivalent one.", "The values leave out spin–orbit coupling.", "The remaining notes are on the crystal's structure and ground state.", "The gap in r²SCAN is typically 20 to 30% too narrow, by our tests."], "caution": "Some of these results are doubtful; see the notes after them.", "structure": {"cell": {"a": 5.35, "b": 9.251, "c": 5.351, "beta": 109.64}, "sites": [["Mg", "2a", 0, 0, 0], ["Mg", "2d", 0, 0.5, 0.5], ["Mg", "4g", 0, 0.3372, 0], ["Ta", "4h", 0, 0.168, 0.5], ["N", "4i", 0.2308, 0, 0.7377], ["N", "8j", 0.2479, 0.1743, 0.2672]], "relaxed_in": "r²SCAN", "starting_structure": "a guess, made by putting other elements into another crystal's structure, and relaxing or resizing it with learned potentials"}, "values": {"highest_mode_slope_cm-1_per_GPa": 3.3, "highest_mode_gruneisen_parameter": 0.91, "least_gruneisen_parameter_of_modes_from_50_cm-1": 0.91, "modes": [{"frequency_cm-1": 37, "symmetry": "Bg", "allowed_in": "Raman", "gruneisen_parameter": null, "slope_cm-1_per_GPa": null, "kinetic_energy_and_motion": "Ta 98%"}, {"frequency_cm-1": 129, "symmetry": "Bu", "allowed_in": "infrared", "gruneisen_parameter": 5.2, "slope_cm-1_per_GPa": 3.4, "kinetic_energy_and_motion": "Mg 44%, Ta 29%, N 27%"}, {"frequency_cm-1": 141, "symmetry": "Au", "allowed_in": "infrared", "gruneisen_parameter": 4.4, "slope_cm-1_per_GPa": 3.1, "kinetic_energy_and_motion": "Mg 42%, Ta 30%, N 29%"}, {"frequency_cm-1": 205, "symmetry": "Bg", "allowed_in": "Raman", "gruneisen_parameter": 1.79, "slope_cm-1_per_GPa": 1.9, "kinetic_energy_and_motion": "Ta 89%"}, {"frequency_cm-1": 206, "symmetry": "Ag", "allowed_in": "Raman", "gruneisen_parameter": 1.7, "slope_cm-1_per_GPa": 1.8, "kinetic_energy_and_motion": "Ta 92%"}, {"frequency_cm-1": 228, "symmetry": "Bu", "allowed_in": "infrared", "gruneisen_parameter": 1.93, "slope_cm-1_per_GPa": 2.2, "kinetic_energy_and_motion": "Mg 80%, Ta 15%"}, {"frequency_cm-1": 281, "symmetry": "Au", "allowed_in": "infrared", "gruneisen_parameter": 3.11, "slope_cm-1_per_GPa": 4.4, "kinetic_energy_and_motion": "Mg 85%, N 15%; stretches Mg–N"}, {"frequency_cm-1": 283, "symmetry": "Bu", "allowed_in": "infrared", "gruneisen_parameter": 3.76, "slope_cm-1_per_GPa": 5.3, "kinetic_energy_and_motion": "Mg 61%, N 38%; stretches Mg–N"}, {"frequency_cm-1": 293, "symmetry": "Bg", "allowed_in": "Raman", "gruneisen_parameter": 2.5, "slope_cm-1_per_GPa": 3.7, "kinetic_energy_and_motion": "Mg 97%"}, {"frequency_cm-1": 296, "symmetry": "Bu", "allowed_in": "infrared", "gruneisen_parameter": 2.55, "slope_cm-1_per_GPa": 3.8, "kinetic_energy_and_motion": "Mg 91%"}, {"frequency_cm-1": 341, "symmetry": "Bu", "allowed_in": "infrared", "gruneisen_parameter": 2.35, "slope_cm-1_per_GPa": 4.0, "kinetic_energy_and_motion": "Mg 76%, N 22%; stretches Mg–N"}, {"frequency_cm-1": 351, "symmetry": "Au", "allowed_in": "infrared", "gruneisen_parameter": 2.02, "slope_cm-1_per_GPa": 3.6, "kinetic_energy_and_motion": "Mg 73%, N 25%"}, {"frequency_cm-1": 355, "symmetry": "Bg", "allowed_in": "Raman", "gruneisen_parameter": 1.68, "slope_cm-1_per_GPa": 3.0, "kinetic_energy_and_motion": "Mg 88%"}, {"frequency_cm-1": 356, "symmetry": "Ag", "allowed_in": "Raman", "gruneisen_parameter": 1.5, "slope_cm-1_per_GPa": 2.7, "kinetic_energy_and_motion": "Mg 91%"}, {"frequency_cm-1": 368, "symmetry": "Au", "allowed_in": "infrared", "gruneisen_parameter": 2.08, "slope_cm-1_per_GPa": 3.8, "kinetic_energy_and_motion": "Mg 79%, N 20%; stretches Mg–N"}, {"frequency_cm-1": 375, "symmetry": "Bu", "allowed_in": "infrared", "gruneisen_parameter": 2.31, "slope_cm-1_per_GPa": 4.4, "kinetic_energy_and_motion": "Mg 77%, N 22%; stretches Mg–N"}, {"frequency_cm-1": 399, "symmetry": "Bu", "allowed_in": "infrared", "gruneisen_parameter": 1.73, "slope_cm-1_per_GPa": 3.5, "kinetic_energy_and_motion": "Mg 77%, N 22%"}, {"frequency_cm-1": 423, "symmetry": "Bg", "allowed_in": "Raman", "gruneisen_parameter": 1.54, "slope_cm-1_per_GPa": 3.3, "kinetic_energy_and_motion": "N 98%; stretches Mg–N"}, {"frequency_cm-1": 442, "symmetry": "Ag", "allowed_in": "Raman", "gruneisen_parameter": 1.48, "slope_cm-1_per_GPa": 3.3, "kinetic_energy_and_motion": "N 100%; stretches Mg–N"}, {"frequency_cm-1": 447, "symmetry": "Bu", "allowed_in": "infrared", "gruneisen_parameter": 1.39, "slope_cm-1_per_GPa": 3.1, "kinetic_energy_and_motion": "N 64%, Mg 28%; stretches Mg–N"}, {"frequency_cm-1": 481, "symmetry": "Bu", "allowed_in": "infrared", "gruneisen_parameter": 1.36, "slope_cm-1_per_GPa": 3.3, "kinetic_energy_and_motion": "N 75%, Mg 20%"}, {"frequency_cm-1": 523, "symmetry": "Au", "allowed_in": "infrared", "gruneisen_parameter": 1.38, "slope_cm-1_per_GPa": 3.6, "kinetic_energy_and_motion": "N 96%"}, {"frequency_cm-1": 539, "symmetry": "Ag", "allowed_in": "Raman", "gruneisen_parameter": 1.21, "slope_cm-1_per_GPa": 3.3, "kinetic_energy_and_motion": "N 100%; stretches Mg–N"}, {"frequency_cm-1": 543, "symmetry": "Bg", "allowed_in": "Raman", "gruneisen_parameter": 1.24, "slope_cm-1_per_GPa": 3.4, "kinetic_energy_and_motion": "N 100%; stretches Ta–N and Mg–N"}, {"frequency_cm-1": 549, "symmetry": "Bu", "allowed_in": "infrared", "gruneisen_parameter": 1.28, "slope_cm-1_per_GPa": 3.5, "kinetic_energy_and_motion": "N 90%"}, {"frequency_cm-1": 550, "symmetry": "Bg", "allowed_in": "Raman", "gruneisen_parameter": 1.3, "slope_cm-1_per_GPa": 3.6, "kinetic_energy_and_motion": "N 100%; stretches Ta–N and Mg–N"}, {"frequency_cm-1": 562, "symmetry": "Ag", "allowed_in": "Raman", "gruneisen_parameter": 1.29, "slope_cm-1_per_GPa": 3.6, "kinetic_energy_and_motion": "N 100%"}, {"frequency_cm-1": 569, "symmetry": "Bu", "allowed_in": "infrared", "gruneisen_parameter": 1.08, "slope_cm-1_per_GPa": 3.1, "kinetic_energy_and_motion": "N 97%; stretches Mg–N"}, {"frequency_cm-1": 587, "symmetry": "Au", "allowed_in": "infrared", "gruneisen_parameter": 1.09, "slope_cm-1_per_GPa": 3.2, "kinetic_energy_and_motion": "N 99%; stretches Mg–N"}, {"frequency_cm-1": 588, "symmetry": "Bg", "allowed_in": "Raman", "gruneisen_parameter": 1.04, "slope_cm-1_per_GPa": 3.1, "kinetic_energy_and_motion": "N 99%; stretches Ta–N and Mg–N"}, {"frequency_cm-1": 589, "symmetry": "Ag", "allowed_in": "Raman", "gruneisen_parameter": 1.14, "slope_cm-1_per_GPa": 3.4, "kinetic_energy_and_motion": "N 100%; stretches Ta–N and Mg–N"}, {"frequency_cm-1": 721, "symmetry": "Ag", "allowed_in": "Raman", "gruneisen_parameter": 0.98, "slope_cm-1_per_GPa": 3.5, "kinetic_energy_and_motion": "N 100%; stretches Ta–N and Mg–N"}, {"frequency_cm-1": 731, "symmetry": "Au", "allowed_in": "infrared", "gruneisen_parameter": 0.91, "slope_cm-1_per_GPa": 3.3, "kinetic_energy_and_motion": "N 100%; stretches Ta–N"}], "bulk_modulus_GPa": 199, "percent_change_of_axes_for_1_percent_of_volume": {"a": 0.32, "b": 0.31, "c": 0.38}}, "ground_state": {"method": "r²SCAN", "program": "dft", "energy_above_hull_meV_per_atom": 0, "magnetic_order": "none"}, "notes_on_the_results": {"notes": ["Its harmonic spectrum, by frozen waves, has a mode of 39i cm⁻¹ at the zone-boundary point q = (1, 0, 0) ≡ (0, 1, 0), so the crystal may distort at 0 K, and all of this is for the undistorted structure."]}, "run_times": {"this_property": ["r²SCAN relaxation in a fixed cell, 7 runs (12 atoms, 288 k-points): from 8 s (1 step) to 22 s (4 steps) on 16 vCPUs (AMD EPYC), summing to 87 s.", "r²SCAN DFPT Γ-point phonons with their ground state, 3 runs (12 atoms, 5×5×5 k-mesh): 18 to 23 s each on 16 vCPUs (AMD EPYC), summing to 62 s.", "Together these used 40 vCPU-minutes."]}}